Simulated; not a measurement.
{"material": "amorphous Hf₀.₇Ti₀.₃O₂ on Si₃Ge", "family": "amorphous insulators on silicon, germanium and other cubic channels", "design": {"channel": "Si3Ge", "host": "Hf", "guest": "Ti", "share": 0.3, "nitrogen": 0}, "what": "one cell of amorphous Hf₀.₇Ti₀.₃O₂", "formula": "Hf23Ti10O66", "method": "Quenched from the melt with the learned potential PET-MAD, which also gave the vibrations, and relaxed with its cell in r²SCAN (our DFT code). The gap with vibrations is from one snapshot, so its difference from the gap at rest is noisy. A gap is at Γ. It passes over one filled level for every 20 anions, and up to as many empty ones that are spread over fewer than ten atoms. The optical permittivity is from r²SCAN in VASP.", "check_against_measurements": {"summary": "This method failed its check, against internal photoemission from one group on 12 channels and photoemission from seven groups on silicon. Between channels, a change in the insulator's conduction edge over the channel's valence edge was 0.68 eV off (root mean square), where 0.5 was allowed and predicting no change gives 0.70. A change of insulator was 0.69 eV off for electrons, against 0.64, and 0.87 for holes, against 0.92. Without silica, both were about twice as far off as predicting no change. Against internal photoemission, the conduction edges of insulators other than silica lay 0.5 eV too low on silicon, on average, and 0.5 eV too high on germanium. Barriers for holes were 0.7 eV too high on average, and Al₂O₃'s and HfO₂'s on silicon 0.9 to 2.3 eV too high. Nine of the alloy channels weren't compared, SiGe among them. The channel's gap, which the barrier for electrons subtracts, is unchecked, as are the density, the permittivity and the bonds.", "properties": {}}, "caveats": ["By our own rule, a cell is partly crystallised if its cations' strongest Bragg peak is over half a perfect crystal's. Glassy ones have 0.15 to 0.4 of it, and some lie between.", "The hybrid's gaps of these glasses can miss those of real films by about 2 eV either way. Silica's is 9.9 eV against a measured 8.9 (Afanas'ev and Stesmans, 2000)."], "quench_ps": 13.8, "partly_crystallised": false, "density_g_cm3": 7.421, "optical_permittivity_zz": 4.4, "gap_ev": {"r2scan": 3.721, "hse06": 4.944, "dielectric_dependent_pbe0": 5.491, "dielectric_dependent_pbe0_with_vibrations": 5.342}, "cations": {"Hf": {"anions_around": 6.478, "median_bond_angstrom": 2.122}, "Ti": {"anions_around": 5.1, "median_bond_angstrom": 1.894}}, "largest_force_left_ev_angstrom": 0.04, "structure_from_learned_potential": {"lattice_angstrom": [[10.967, 0.0, 0.0], [0.0, 10.967, 0.0], [0.0, 0.0, 10.967]], "sites_fractional": [["O", 0.8559, 0.0082, 0.0593], ["Hf", 0.9862, 0.5866, 0.3982], ["Hf", 0.3586, 0.7362, 0.9843], ["O", 0.402, 0.563, 0.9039], ["O", 0.784, 0.6889, 0.1145], ["O", 0.8531, 0.8974, 0.2877], ["O", 0.9309, 0.6948, 0.7232], ["Hf", 0.7876, 0.5875, 0.678], ["O", 0.5186, 0.9977, 0.4181], ["O", 0.8929, 0.1906, 0.6849], ["Hf", 0.9454, 0.8046, 0.1615], ["O", 0.7231, 0.9112, 0.8541], ["O", 0.0406, 0.6707, 0.2427], ["O", 0.5613, 0.9748, 0.6651], ["O", 0.2303, 0.3452, 0.9829], ["Hf", 0.7979, 0.4897, 0.0539], ["O", 0.5975, 0.0644, 0.0473], ["O", 0.3191, 0.4409, 0.63], ["Hf", 0.2606, 0.5947, 0.2382], ["O", 0.421, 0.8159, 0.7962], ["O", 0.491, 0.4566, 0.432], ["Hf", 0.5716, 0.0552, 0.223], ["O", 0.6072, 0.5276, 0.0492], ["O", 0.7965, 0.1822, 0.9076], ["Ti", 0.8252, 0.3254, 0.2924], ["O", 0.629, 0.5027, 0.6149], ["O", 0.1627, 0.4265, 0.1919], ["O", 0.8999, 0.4708, 0.2702], ["Ti", 0.5694, 0.5176, 0.8843], ["O", 0.2085, 0.7559, 0.8481], ["Hf", 0.2248, 0.0049, 0.1488], ["Ti", 0.7719, 0.286, 0.7699], ["O", 0.8916, 0.2459, 0.4383], ["O", 0.1096, 0.0969, 0.0444], ["O", 0.3019, 0.2481, 0.7879], ["O", 0.5492, 0.7585, 0.9839], ["O", 0.2108, 0.627, 0.0631], ["Hf", 0.0961, 0.4702, 0.0268], ["O", 0.7064, 0.1264, 0.316], ["O", 0.0041, 0.8201, 0.9935], ["O", 0.4959, 0.3959, 0.79], ["Ti", 0.7312, 0.0336, 0.9603], ["Hf", 0.0375, 0.6977, 0.8694], ["O", 0.4826, 0.1985, 0.5241], ["O", 0.4735, 0.2283, 0.2454], ["Hf", 0.6282, 0.5857, 0.447], ["Hf", 0.5623, 0.4041, 0.2529], ["O", 0.8572, 0.4143, 0.6861], ["Hf", 0.6033, 0.8202, 0.7664], ["Ti", 0.2021, 0.4058, 0.5096], ["O", 0.7332, 0.427, 0.8853], ["Hf", 0.3013, 0.4289, 0.818], ["O", 0.3902, 0.4561, 0.1998], ["O", 0.2976, 0.8944, 0.0301], ["Ti", 0.6102, 0.0679, 0.5482], ["O", 0.5246, 0.7302, 0.4614], ["O", 0.0269, 0.4565, 0.525], ["O", 0.7245, 0.7715, 0.6304], ["O", 0.2715, 0.7646, 0.3462], ["O", 0.4173, 0.7031, 0.1766], ["Ti", 0.2703, 0.8673, 0.7424], ["Hf", 0.2976, 0.2951, 0.16], ["O", 0.7692, 0.0024, 0.5224], ["Ti", 0.6147, 0.7099, 0.1296], ["O", 0.252, 0.0151, 0.4751], ["Hf", 0.0572, 0.0965, 0.6987], ["O", 0.6197, 0.5871, 0.2646], ["Hf", 0.446, 0.8244, 0.3324], ["Hf", 0.9488, 0.1719, 0.0352], ["O", 0.97, 0.9409, 0.7292], ["Hf", 0.5036, 0.3659, 0.5987], ["Hf", 0.8875, 0.8626, 0.5936], ["Hf", 0.8729, 0.0575, 0.3612], ["O", 0.1393, 0.5196, 0.8465], ["O", 0.9987, 0.7575, 0.4809], ["O", 0.1844, 0.5428, 0.4045], ["O", 0.9211, 0.184, 0.2199], ["Hf", 0.1436, 0.8743, 0.4337], ["O", 0.7186, 0.3476, 0.1547], ["O", 0.3867, 0.9932, 0.2499], ["Ti", 0.951, 0.3127, 0.5743], ["O", 0.002, 0.9965, 0.4953], ["O", 0.2147, 0.0245, 0.7839], ["O", 0.9491, 0.58, 0.9821], ["O", 0.6952, 0.3813, 0.3832], ["Hf", 0.3572, 0.1309, 0.3971], ["O", 0.6529, 0.2426, 0.6686], ["O", 0.2134, 0.8198, 0.6026], ["O", 0.815, 0.5963, 0.4898], ["O", 0.0586, 0.1912, 0.8549], ["O", 0.2864, 0.3073, 0.4204], ["O", 0.654, 0.6393, 0.8048], ["O", 0.3318, 0.1498, 0.0397], ["Ti", 0.2288, 0.1622, 0.9046], ["O", 0.1077, 0.2529, 0.5921], ["O", 0.0949, 0.9174, 0.2487], ["O", 0.5958, 0.8586, 0.2187], ["O", 0.2263, 0.1623, 0.2592], ["O", 0.9445, 0.3589, 0.0373]]}, "structure_after_r2scan": {"lattice_angstrom": [[10.927, 0.107, 0.171], [0.107, 10.82, -0.21], [0.171, -0.21, 10.682]], "sites_fractional": [["O", 0.8583, 0.9918, 0.0605], ["Hf", 0.9781, 0.5827, 0.3862], ["Hf", 0.3594, 0.7306, 0.9714], ["O", 0.4154, 0.5479, 0.9164], ["O", 0.7828, 0.6943, 0.1108], ["O", 0.8264, 0.8898, 0.2972], ["O", 0.9245, 0.7031, 0.7269], ["Hf", 0.8007, 0.5813, 0.6671], ["O", 0.5127, 0.0111, 0.421], ["O", 0.9153, 0.1862, 0.6829], ["Hf", 0.9305, 0.8102, 0.1589], ["O", 0.7513, 0.909, 0.8168], ["O", 0.0342, 0.681, 0.2404], ["O", 0.5512, 0.9723, 0.6842], ["O", 0.2388, 0.3394, 0.9888], ["Hf", 0.8048, 0.487, 0.0715], ["O", 0.602, 0.0546, 0.0424], ["O", 0.328, 0.4425, 0.6273], ["Hf", 0.2561, 0.6063, 0.2315], ["O", 0.4254, 0.7822, 0.782], ["O", 0.4851, 0.4952, 0.4329], ["Hf", 0.5671, 0.0716, 0.2258], ["O", 0.6123, 0.5328, 0.0578], ["O", 0.8051, 0.1622, 0.9035], ["Ti", 0.7996, 0.309, 0.2988], ["O", 0.6323, 0.5192, 0.6128], ["O", 0.1517, 0.4383, 0.1988], ["O", 0.8802, 0.4662, 0.2575], ["Ti", 0.5862, 0.5035, 0.883], ["O", 0.2132, 0.7545, 0.8407], ["Hf", 0.2131, 0.0015, 0.1611], ["Ti", 0.7802, 0.2705, 0.7664], ["O", 0.8921, 0.2469, 0.4389], ["O", 0.1104, 0.0792, 0.038], ["O", 0.3248, 0.2335, 0.7898], ["O", 0.5563, 0.7719, 0.9735], ["O", 0.2095, 0.6273, 0.0542], ["Hf", 0.0979, 0.4636, 0.0217], ["O", 0.7129, 0.1312, 0.3089], ["O", 0.0143, 0.8161, 0.9939], ["O", 0.5095, 0.3919, 0.7727], ["Ti", 0.7398, 0.0167, 0.9546], ["Hf", 0.043, 0.6909, 0.865], ["O", 0.465, 0.2034, 0.5407], ["O", 0.4691, 0.238, 0.2497], ["Hf", 0.6188, 0.6302, 0.4642], ["Hf", 0.5529, 0.4286, 0.2569], ["O", 0.8593, 0.407, 0.6893], ["Hf", 0.6064, 0.8093, 0.7732], ["Ti", 0.2082, 0.4271, 0.5072], ["O", 0.7301, 0.4, 0.8959], ["Hf", 0.3179, 0.4163, 0.8177], ["O", 0.3837, 0.4616, 0.1959], ["O", 0.3024, 0.8861, 0.0444], ["Ti", 0.6008, 0.069, 0.5671], ["O", 0.4921, 0.76, 0.4734], ["O", 0.0273, 0.4641, 0.5223], ["O", 0.7091, 0.7566, 0.6155], ["O", 0.2546, 0.7955, 0.3148], ["O", 0.4238, 0.6998, 0.1733], ["Ti", 0.2821, 0.8511, 0.7242], ["Hf", 0.29, 0.2959, 0.1795], ["O", 0.7592, 0.0048, 0.5323], ["Ti", 0.6118, 0.7153, 0.1249], ["O", 0.227, 0.026, 0.5088], ["Hf", 0.0894, 0.0886, 0.6789], ["O", 0.63, 0.6036, 0.2783], ["Hf", 0.437, 0.8386, 0.3249], ["Hf", 0.9533, 0.1626, 0.0279], ["O", 0.9986, 0.9411, 0.7321], ["Hf", 0.5203, 0.3758, 0.5761], ["Hf", 0.8763, 0.8762, 0.6179], ["Hf", 0.881, 0.0494, 0.3558], ["O", 0.1497, 0.5107, 0.8393], ["O", 0.9823, 0.7618, 0.4875], ["O", 0.1862, 0.5671, 0.4087], ["O", 0.9176, 0.1816, 0.2138], ["Hf", 0.1259, 0.8692, 0.4411], ["O", 0.7063, 0.3444, 0.1586], ["O", 0.3766, 0.0073, 0.2618], ["Ti", 0.9658, 0.3104, 0.5718], ["O", 0.9916, 0.0018, 0.5062], ["O", 0.2379, 0.0112, 0.7768], ["O", 0.9491, 0.5736, 0.9779], ["O", 0.6654, 0.358, 0.4], ["Hf", 0.3397, 0.135, 0.4174], ["O", 0.6649, 0.2292, 0.6581], ["O", 0.2177, 0.7971, 0.585], ["O", 0.8135, 0.5901, 0.4766], ["O", 0.0809, 0.1874, 0.8475], ["O", 0.2914, 0.3285, 0.4001], ["O", 0.6768, 0.6294, 0.8156], ["O", 0.3257, 0.1418, 0.0572], ["Ti", 0.2413, 0.1526, 0.9061], ["O", 0.1272, 0.2621, 0.5822], ["O", 0.0572, 0.9432, 0.2636], ["O", 0.5888, 0.8674, 0.2155], ["O", 0.2078, 0.1624, 0.2771], ["O", 0.9489, 0.3501, 0.0303]]}, "run_times": ["r²SCAN and HSE06 on the channel's crystal in our DFT code (8 atoms): 120 s on 16 vCPUs (Intel Xeon).", "melt, quench and vibrations of the glass with PET-MAD, 6 runs (99 atoms): 1,071 to 1,687 s each on 4 vCPUs (AMD EPYC, Intel Xeon).", "r²SCAN relaxation of the glass in our DFT code, 6 runs (99 atoms): 210 to 593 s each on 16 vCPUs (AMD EPYC).", "levels of the glass in our DFT code, once with HSE06 and twice with dielectric-dependent PBE0, 6 runs (99 atoms): 359 to 707 s each on 16 vCPUs (AMD EPYC, Intel Xeon).", "melt and quench of the insulator on the channel with PET-MAD, 10 runs (215 atoms): 552 to 2,892 s each on 16 vCPUs (AMD EPYC, Intel Xeon).", "r²SCAN relaxation of the stack in our DFT code, 10 runs (215 atoms): 190 to 513 s each on 16 vCPUs (AMD EPYC, Intel Xeon)."]}